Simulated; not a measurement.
{"property": "binding energies and charge levels of a defect pair", "host": "bulk 2H-MoS₂", "formula": "MoS2", "space_group": "P6_3/mmc", "defect": "O on a site of S next to W on a site of Mo", "symbol": "O_S–W_Mo", "method": "The defects' values and the gaps are calculated by DFT, and not measured. The main ones are the hybrid HSE06's, with r²SCAN's beside them where those were obtained. The program is the DFT code, a plane-wave PAW code, at 420 eV, with one mean-value k-point in each supercell. In every functional the cell is held at the measured lattice, and the host's sites and the distances between them are r²SCAN's. At each charge r²SCAN relaxed many starts in the small cell (sites, bonds made or broken, spins and random moves), and the best of those in the main cell. HSE06 then relaxed the best few at the charges that might be stable, with further starts where a carrier might settle on one atom. Charged cells have Kumagai and Oba's correction (Phys. Rev. B 89, 195205), by our own code, with the static permittivity. Band edges are the perfect crystal's in the same functional, a hybrid's from a coarse mesh plus r²SCAN's change to a fine one, and they aren't shifted to the measured gap. As a check of the size, r²SCAN's lowest structures were relaxed again in the large cell. There is no spin–orbit coupling, dispersion term or vibrational energy. Each run's spin is collinear and fixed. Open shells with no net spin were tried only on dangling bonds in a covalent crystal, or where some moments had turned over by themselves. Holes on separate anions were mostly tried only with parallel spins, so their net spin is undecided.", "known_error": "Against 60 measured levels of pairs, most of them in Si and none a deep one in an oxide, this method's HSE06 missed by 0.09 eV on average and by at most 0.42, so close levels or spins may be in the wrong order, and 14 of the 60 came out metastable or at or beyond a band's edge. Against 18 measured binding energies HSE06 missed by 0.21 eV on average and by at most 0.74, nearly always binding too strongly. Other functionals' values weren't checked against measurements. Levels in wide-gap oxides and nitrides are probably less sure, since they move with the share of exact exchange. The large cell moved about 95% of r²SCAN's levels and bindings by 0.09 eV or less, though it tends to move a layered host's further. Searching 61 defects again, with three times the random moves, found a lower state in HSE06 for 5 of them, by 0.2 to 0.5 eV, and at 7 of 183 stable charges.", "definitions": "The two parts are nearest neighbours of their kinds of site, and an interstitial lies beside its partner or on an atom beside it. A binding energy is the separate parts' energy less the pair's, so it's positive where they attract. At a fixed charge the parts share it in the cheapest way that their counted states allow, which may leave a hole (h⁺) or an electron (e⁻) to the crystal. At a given Fermi level each has its own stable charge, and electrons come and go at that level. A neutral defect is the lowest of its neutral state and its charged ones with their carriers given to the crystal, at the band's edge or self-trapped. Each charge has the lowest sites, shape and spin that were found for it, so a level may join states on unlike sites. Levels are thermodynamic. Stable charges, structures and unlabelled values are HSE06's. A level at or just beyond an edge is of a localised state, and may lie inside the real gap, above all where HSE06's is too narrow. Another functional's values are for the same charges, from its own valence band, and may lie outside its own gap. They're left out where no such state was obtained in it, or its lowest isn't counted. A state isn't counted if a carrier has over 30% of its weight spread on the far half of the atoms, so shallow, hydrogen-like levels are missing, and such a donor or acceptor shows as charged across the gap. Nor is one in which the host breaks down at an extreme charge, by joining its anions with more holes than the parts bring or by further atoms leaving their sites, though most that have a milder charge's shape do count, as do most pairs with v_O at +2. Such states weren't searched in full. A state's energy is its cell's less the perfect cell's, with its electrons exchanged at the valence band's top and no reservoir for its atoms. Its nearest atoms are in Å from its middle. An atom's moment is the spin in its share of the cell, which can be a neighbour's dangling bond's. A small v is a vacancy.", "notes_with_values_in_HSE06_unless_they_name_another_method": [], "band_gap_eV": {"HSE06": 1.44, "r2SCAN": 1.0}, "binding_energies": {"at_fixed_charge": [{"reaction": "O_S(0) + W_Mo(0) → O_S–W_Mo(0)", "binding_eV": {"HSE06": 0.07, "r2SCAN": 0.06, "r2SCAN_in_the_large_cell": 0.06}}], "by_fermi_level_in_HSE06": [{"fermi_level": "the valence band's top", "reaction": "O_S(0) + W_Mo(0) → O_S–W_Mo(0)", "binding_eV": {"HSE06": 0.07}}, {"fermi_level": "mid-gap", "reaction": "O_S(0) + W_Mo(0) → O_S–W_Mo(0)", "binding_eV": {"HSE06": 0.07}}, {"fermi_level": "the conduction band's bottom", "reaction": "O_S(0) + W_Mo(0) → O_S–W_Mo(0)", "binding_eV": {"HSE06": 0.07}}], "between_neutral_defects_in_HSE06": {"binding_eV": {"HSE06": 0.07}, "with_their_carriers_in_the_crystal": []}, "further_apart_in_r2SCAN": {"charge": 0, "about": "Some pairings beyond nearest neighbours, on the nearest pair's kinds of site, each relaxed once at its spin, with no search. A negative energy means that it's bound more strongly.", "pairings": [{"sites_apart_Å": 3.98, "energy_above_the_nearest_pair_eV": {"r2SCAN": 0.06}}, {"sites_apart_Å": 4.61, "energy_above_the_nearest_pair_eV": {"r2SCAN": 0.06}}, {"sites_apart_Å": 5.08, "energy_above_the_nearest_pair_eV": {"r2SCAN": 0.07}}]}}, "stable_charges_in_HSE06": [0], "charge_transition_levels": [], "parts_alone": {"O_S": {"stable_charges_in_HSE06": [0], "charge_transition_levels": []}, "W_Mo": {"stable_charges_in_HSE06": [0], "charge_transition_levels": []}}, "states": [{"method": "HSE06", "charge": 0, "stable_for_fermi_levels_eV": [0.0, 1.44], "net_spin_μB": 0, "structure": "One O lies 0.52 Å from a 3-fold site of S, with 1 W at 2.03 Å and 2 Mo at 2.07 Å. One W lies on a 6-fold site of Mo, with 1 O at 2.03 Å, 5 S at 2.39 to 2.40 Å and 2 Mo at 3.04 Å. Those two atoms are 2.03 Å apart.", "energy_eV": {"HSE06": -5090.845}, "of_which_Kumagai_Oba_correction_eV": 0, "nearest_atoms": ["O -0.75 -0.43 -0.53", "W 0.75 0.43 0.53", "Mo -0.76 -2.20 0.54", "Mo -2.29 0.44 0.54", "S 0.82 2.28 2.04", "S 2.39 -0.43 2.04", "S -0.77 -0.44 2.17", "S 0.79 2.24 -1.03", "S 2.34 -0.44 -1.03", "S 0.78 -3.14 -1.03", "S -2.33 2.25 -1.03", "Mo 2.38 -2.27 0.50", "Mo -0.78 3.20 0.50", "S -2.32 -3.14 -1.03", "S -3.88 -0.44 -1.03", "Mo 2.40 3.20 0.48", "Mo 3.98 0.48 0.48"]}], "search": {"charges_tried": [-2, -1, 0, 1, 2], "r2SCAN_relaxations_in_the_small_cell": 195, "r2SCAN_relaxations_in_the_main_cell": 5, "HSE06_relaxations": 1}, "host_crystal": {"lattice": "measured (Physical Review B 65, 0921051, 2002), with the atoms relaxed in r²SCAN", "primitive_cell_Å": ["3.1690 0.0000 0.0000", "-1.5845 2.7444 0.0000", "0.0000 0.0000 12.3240"], "atoms_Å": ["Mo 0.0000 1.8296 3.0810", "Mo 1.5845 0.9148 9.2430", "S 0.0000 1.8296 7.6898", "S 1.5845 0.9148 4.6342", "S 1.5845 0.9148 1.5278", "S 0.0000 1.8296 10.7962"], "static_permittivity_in_r2SCAN_xx_yy_zz": [14.9, 14.9, 6.0], "supercells": {"small": {"atoms": 72, "nearest_image_Å": 11}, "main": {"atoms": 120, "nearest_image_Å": 12.7, "matrix": [[4, 0, 0], [0, -1, -1], [3, 5, 0]], "k_point": [0.23, 0.27, 0.25]}, "large": {"atoms": 240, "nearest_image_Å": 17.6}}}, "run_times": ["search of many r²SCAN relaxations, four at a time, in the small cell, 7 runs (72 atoms): 715 to 1,839 s each on 16 vCPUs (AMD EPYC).", "r²SCAN relaxation, in the main cell, 12 runs: 61 to 141 s each on 8 vCPUs (AMD EPYC, Intel Xeon).", "HSE06 band edges, in the primitive cell (6 atoms): 14 s on 32 vCPUs (AMD EPYC).", "r²SCAN band edges, in the primitive cell, 2 runs (6 atoms): 10 s each on 32 vCPUs (AMD EPYC).", "HSE06 relaxation, in the main cell, 2 runs: 6 to 7 s each on one H100.", "r²SCAN relaxation, in the large cell: 50 s on 32 vCPUs (AMD EPYC).", "r²SCAN relaxation, in the large cell: 6 s on one H100."]}